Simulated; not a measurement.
{"subject": "Diffusion of Mo in place of Al, with one Al vacancy, along the Σ3 (111)[1-10] symmetric tilt boundary of RhAl (CsCl type)", "series": ["Vacancies, alone or with a guest, diffusing along the Σ3 (111)[1-10] symmetric tilt boundary of RhAl (CsCl type), in which the moving element changes", "Diffusion of Mo in place of Al, with one Al vacancy, along grain boundaries of RhAl (CsCl type), in which the boundary changes"], "method": "Plane-wave PAW r²SCAN, at a cutoff of 450 eV, with no spin–orbit coupling, zero-point energy, tunnelling or entropy. The periodic cell has 112 sites and one defect, 8.4 Å from its images. Its size is fixed, as are the atoms at its second boundary, 12.4 Å away. The perfect crystal's cell has 128 sites, and meshes that are about as dense. A learned potential proposed the defect's forms and the hops between them, some of several atoms at once, within about 4.5 Å of the boundary. An optimiser of ours then relaxed on r²SCAN's forces the forms that might be lowest, and the forms and saddles of the lowest routes, aiming at 0.03 eV/Å, on 6 k-points and with a Gaussian smearing of 0.25 eV. Those runs had no spin. It passed by those of the host's hops that the potential, corrected by the case's DFT results, put about 0.3 eV or more under their route's top. Hops in which atoms pass from site to site in a ring round the cell, or that take an antisite about half its width from the rest of the defect, were left out. Each relaxed hop was traced from end to end, in steps that move no atom by more than about 1 Å, so a short one may have no points but its ends and its top. No frequencies were calculated. Each energy is a single point on 39 k-points, with a search for lower electronic states, extrapolated from a smearing of 0.15 eV. There the program solves a few k-points and interpolates to the rest, and the search's trials take a coarser mesh. The other methods are such single points on r²SCAN's deciding structures, on 39 k-points, scaled to their own volume of RhAl: PBEsol (360 eV, lengths × 0.9977) and RPBE (360 eV, lengths × 1.0142). Lengths, charges and moments are r²SCAN's. A route is a chain of hops that carries Mo on without end, at least partly along the named direction, and its migration barrier is its highest point over that defect's lowest form. A guest and its vacancy or extra atom travel together, within about half the cell's width, so routes on which they part are left out. Of the host's atoms only Al was sent from site to site, so forms and routes with antisites weren't sought, though any that turned up count. They could raise or lower the barrier. Each migration barrier counts from the lowest state in its own cell, so where the boundary binds the mover it can have a higher one than the crystal and still carry more.", "known_errors": "In random cases without a gap, a second search, twice as hard and on another potential, changed the easiest direction's value by 0.03 eV on average (2% of the mean value), and by over 0.1 eV in 4 of 32, and the other direction's by 0.02 eV on average (1% of the mean value), and by over 0.1 eV in 3 of 32. In tests, mostly of metals' grain boundaries, a new search in a cell of about twice the area changed the easiest direction's value by 0.15 eV on average (8% of the mean value), and by over 0.1 eV in 7 of 12, and the other direction's by 0.13 eV on average (6% of the mean value), and by over 0.1 eV in 3 of 11. One ordered boundary or interface at 0 K isn't a real one, which is more disordered and has many routes. ", "lab_check": "Too few measurements could be compared to pass or fail our migration barriers in conducting compounds. The mean error of r²SCAN was 1.56 eV for 3 loosely measured activation energies of guests in films of TiN (205% of their size, with all of ours too high). Such measurements disagree widely, and a film may have open gaps between its grains.", "clean_boundary": {"method": "r²SCAN", "crystal": "CsCl type", "sigma": 3, "disorientation_deg": 60.0, "energy_J_m2": 1.667, "excess_volume_A": 0.4, "work_of_separation_J_m2": 3.26, "roomiest_hole_radius_A": 2.08, "roomiest_hole_radius_in_the_bulk_A": 1.67, "repeat_in_coincidence_cells": 1, "found_by": "A search of 989 trials on interatomic potentials, ranked by the learned PET-MAD, varied the grains' slide, the boundary's number of atoms and its repeat, at the crystal's composition. r²SCAN relaxed the lowest candidates, and this is the lowest of those that ended soundly, or the simplest that ties with it."}, "doubts": ["Some of these results are doubtful; see the notes after them."], "in_the_perfect_crystal": [{"defect": "Mo in place of Al, with one Al vacancy", "searched": {"PET-MAD": {"starts": 20, "forms": 4, "paths": 4}, "r²SCAN": {"forms": 4, "paths": 1}}, "forms": [{"form": "A", "Mo": {"neighbours_A": {"Rh": [2.57, 2.6, 2.6, 2.6, 2.61, 2.62, 2.62, 2.63], "Al": [2.97, 2.98, 2.98, 3.01, 3.02, 3.02]}, "next_atom_beyond_those_A": 4.19, "Voronoi_volume_A3": 13.6, "from_the_nearest_Al_site_A": 0.04, "Bader_charge_e": 0.79, "moment_muB": 1.29}, "emptiest_Al_site_before_it_was_emptied": {"neighbours_A": {"Rh": [2.58, 2.58, 2.58, 2.58, 2.58, 2.58, 2.58, 2.58], "Al": [2.98, 2.98, 2.98, 2.98, 2.98, 2.98]}, "next_atom_beyond_those_A": 4.21, "Voronoi_volume_A3": 13.2}, "nearest_atom_to_that_site_now_A": 2.55, "Mo_to_that_A": 5.11, "over_the_lowest_form_eV": {"r²SCAN": 0.0}}, {"form": "B", "Mo": {"neighbours_A": {"Rh": [2.55, 2.55, 2.55, 2.55, 2.64, 2.64, 2.64, 2.64], "Al": [2.98, 2.98, 2.99, 2.99, 3.07]}, "next_atom_beyond_those_A": 4.13, "Voronoi_volume_A3": 13.8, "from_the_nearest_Al_site_A": 0.08, "Bader_charge_e": 0.87, "moment_muB": 0.75}, "emptiest_Al_site_before_it_was_emptied": {"neighbours_A": {"Rh": [2.58, 2.58, 2.58, 2.58, 2.58, 2.58, 2.58, 2.58], "Al": [2.98, 2.98, 2.98, 2.98, 2.98, 2.98]}, "next_atom_beyond_those_A": 4.21, "Voronoi_volume_A3": 13.2}, "nearest_atom_to_that_site_now_A": 2.57, "Mo_to_that_A": 2.9, "over_the_lowest_form_eV": {"r²SCAN": 0.05}}, {"form": "C", "Mo": {"neighbours_A": {"Rh": [2.57, 2.57, 2.61, 2.61, 2.61, 2.61, 2.63, 2.63], "Al": [2.97, 2.97, 2.99, 2.99, 3.02, 3.02]}, "next_atom_beyond_those_A": 4.2, "Voronoi_volume_A3": 13.5, "from_the_nearest_Al_site_A": 0.04, "Bader_charge_e": 0.8, "moment_muB": 1.23}, "emptiest_Al_site_before_it_was_emptied": {"neighbours_A": {"Rh": [2.58, 2.58, 2.58, 2.58, 2.58, 2.58, 2.58, 2.58], "Al": [2.98, 2.98, 2.98, 2.98, 2.98, 2.98]}, "next_atom_beyond_those_A": 4.21, "Voronoi_volume_A3": 13.2}, "nearest_atom_to_that_site_now_A": 2.59, "Mo_to_that_A": 4.17, "over_the_lowest_form_eV": {"r²SCAN": 0.06}}], "main_hops": [{"hop": 1, "between_forms": ["B", "B"], "atoms_that_move_A": [["Mo", 2.82]], "Mo_at_the_top": {"neighbours_A": {"Rh": [2.38, 2.38, 2.38, 2.39]}, "next_atom_beyond_those_A": 3.3, "Voronoi_volume_A3": 17.8, "Bader_charge_e": 0.93, "moment_muB": 1.32}, "top_over_its_two_ends_eV": {"r²SCAN": [3.09, 3.09]}, "top_over_the_lowest_form_eV": {"r²SCAN": 3.14}}], "lowest_route_in_any_direction": {"hops_in_a_repeat": 5, "repeat_A": 2.98, "highest_hop": 1, "migration_barrier_eV": {"r²SCAN": 3.14, "PBEsol": 3.15, "RPBE": 2.84}}}], "at_the_boundary": [{"defect": "Mo in place of Al, with one Al vacancy", "searched": {"PET-MAD": {"starts": 52, "forms": 21, "paths": 33}, "r²SCAN": {"forms": 7, "paths": 5}}, "forms": [{"form": "A", "Mo": {"height_A": 0.46, "neighbours_A": {"Rh": [2.59, 2.6, 2.6, 2.73, 2.73, 2.73, 3.02, 3.27, 3.27, 3.27], "Al": [3.25, 3.25, 3.26]}, "next_atom_beyond_those_A": 3.93, "Voronoi_volume_A3": 17.2, "from_the_nearest_Al_site_A": 0.76, "moment_muB": 0.71}, "emptiest_Al_site_before_it_was_emptied": {"height_A": 1.22, "neighbours_A": {"Al": [2.45, 2.85, 2.85, 2.85], "Rh": [2.46, 2.53, 2.53, 2.53, 2.72, 2.72, 2.72]}, "next_atom_beyond_those_A": 3.99, "Voronoi_volume_A3": 13.6}, "nearest_atom_to_that_site_now_A": 1.69, "Mo_to_that_A": 1.69, "over_the_lowest_form_eV": {"r²SCAN": 0.0}}, {"form": "B", "Mo": {"height_A": 2.55, "neighbours_A": {"Rh": [2.5, 2.51, 2.57, 2.58, 2.59, 2.71, 2.71, 2.76], "Al": [2.87, 2.87, 3.04, 3.04, 3.16]}, "next_atom_beyond_those_A": 3.76, "Voronoi_volume_A3": 13.9, "from_the_nearest_Al_site_A": 0.18}, "emptiest_Al_site_before_it_was_emptied": {"height_A": 1.22, "neighbours_A": {"Al": [2.45, 2.85, 2.85, 2.85], "Rh": [2.46, 2.53, 2.53, 2.53, 2.72, 2.72, 2.72]}, "next_atom_beyond_those_A": 3.99, "Voronoi_volume_A3": 13.6}, "nearest_atom_to_that_site_now_A": 1.59, "Mo_to_that_A": 2.7, "over_the_lowest_form_eV": {"r²SCAN": 0.23}}, {"form": "C", "Mo": {"height_A": 1.17, "neighbours_A": {"Al": [2.45, 2.96, 2.96], "Rh": [2.49, 2.49, 2.53, 2.6, 2.64, 2.78, 2.78]}, "next_atom_beyond_those_A": 3.88, "Voronoi_volume_A3": 14.4, "from_the_nearest_Al_site_A": 0.15}, "emptiest_Al_site_before_it_was_emptied": {"height_A": 2.71, "neighbours_A": {"Rh": [2.55, 2.55, 2.55, 2.62, 2.62, 2.62, 2.65, 2.71], "Al": [2.85, 2.85, 2.85, 3.01, 3.01, 3.01]}, "next_atom_beyond_those_A": 4.21, "Voronoi_volume_A3": 13.3}, "nearest_atom_to_that_site_now_A": 2.57, "Mo_to_that_A": 2.77, "over_the_lowest_form_eV": {"r²SCAN": 1.25}}], "main_hops": [{"hop": 1, "between_forms": ["B", "C"], "atoms_that_move_A": [["Mo", 2.61], ["Al", 0.91]], "Mo_at_the_top": {"height_A": 1.46, "neighbours_A": {"Rh": [2.32, 2.38, 2.39, 2.63], "Al": [2.67]}, "next_atom_beyond_those_A": 2.99, "Voronoi_volume_A3": 17.1, "moment_muB": 0.39}, "top_over_its_two_ends_eV": {"r²SCAN": [2.11, 1.1]}, "top_over_the_lowest_form_eV": {"r²SCAN": 2.35}}], "lowest_route_along_[1-10]": {"hops_in_a_repeat": 10, "repeat_A": {"[1-10]": 2.11, "[11-2]": 3.65}, "highest_hop": 1, "migration_barrier_eV": {"r²SCAN": 2.35, "PBEsol": 2.49, "RPBE": 2.06}}, "lowest_route_along_[11-2]": {"hops_in_a_repeat": 10, "repeat_A": {"[1-10]": 2.11, "[11-2]": 3.65}, "highest_hop": 1, "migration_barrier_eV": {"r²SCAN": 2.35, "PBEsol": 2.49, "RPBE": 2.06}}}], "result": {"in the perfect crystal": {"migration_barrier_eV": {"r²SCAN": 3.14, "PBEsol": 3.15, "RPBE": 2.84}}, "along [1-10]": {"migration_barrier_eV": {"r²SCAN": 2.35, "PBEsol": 2.49, "RPBE": 2.06}}, "along [11-2]": {"migration_barrier_eV": {"r²SCAN": 2.35, "PBEsol": 2.49, "RPBE": 2.06}}, "segregation_energy_eV_negative_if_bound": {"r²SCAN": -1.28, "PBEsol": -1.48, "RPBE": -1.13}, "easiest_top_over_the_lowest_state_in_the_perfect_crystal_eV": {"r²SCAN": 1.06, "PBEsol": 1.01, "RPBE": 0.94}, "easiest_direction_less_the_perfect_crystal_eV": {"r²SCAN": -0.8, "PBEsol": -0.65, "RPBE": -0.78}, "agreement": "The methods agree on the sign. In r²SCAN, PBEsol and RPBE the migration barrier is lower along the boundary. They span 0.15 eV, or 19% of the largest.", "with_the_segregation_energy_counted": {"about": "That difference plus the segregation energy is the change in the activation energy of the flux that this defect carries, while it's dilute and in equilibrium with the perfect crystal. A strongly bound one soon fills its sites, and then gains less. Another defect may carry more.", "easiest_direction_less_the_perfect_crystal_eV": {"r²SCAN": -2.08, "PBEsol": -2.13, "RPBE": -1.91}, "agreement": "The methods agree on the sign. In r²SCAN, PBEsol and RPBE that flux has a lower activation energy along the boundary. They span 0.22 eV, or 10% of the largest."}, "log10_rates": {"about": "The common logarithm of (kT/h) exp(−E/kT), per second, with that migration barrier as E. The prefactor is assumed, and entropies and correlation are left out, so it may be off by a few powers of ten. It's for a defect that is already there.", "at_100_C": {"easiest direction": {"r²SCAN": -18.8, "PBEsol": -20.7, "RPBE": -14.9, "spread": 5.8}, "perfect crystal": {"r²SCAN": -29.5, "PBEsol": -29.7, "RPBE": -25.5, "spread": 4.2}}, "at_400_C": {"easiest direction": {"r²SCAN": -4.4, "PBEsol": -5.5, "RPBE": -2.3, "spread": 3.2}, "perfect crystal": {"r²SCAN": -10.4, "PBEsol": -10.4, "RPBE": -8.1, "spread": 2.3}}}}, "structures": {"of": "Mo in place of Al, with one Al vacancy, at the boundary, relaxed in r²SCAN", "cell_A": [[8.4246, 0.0, 0.0], [4.2123, 7.2959, 0.0], [0.0, 0.0, 24.8671]], "boundary_at_z_A": 12.43, "symbols": "Rh Rh Rh Rh Rh Rh Rh Rh Rh Rh Rh Rh Al Al Al Al Al Al Al Al Rh Rh Rh Rh Rh Rh Rh Rh Rh Rh Rh Rh Rh Rh Rh Rh Rh Rh Rh Rh Rh Rh Rh Rh Rh Rh Rh Rh Rh Rh Rh Rh Rh Rh Rh Rh Rh Rh Rh Rh Rh Rh Rh Rh Al Al Al Al Al Al Al Al Al Al Al Al Al Al Al Al Al Al Al Al Al Al Al Al Al Al Al Al Al Al Al Al Al Al Al Al Al Al Al Al Al Al Al Al Al Al Mo", "lowest_form_A": [[2.11, 1.22, 0.0], [4.21, 2.43, 1.93], [4.21, 2.43, 22.93], [4.21, 4.86, 0.0], [6.32, 6.08, 1.93], [6.32, 6.08, 22.93], [6.32, 1.22, 0.0], [8.43, 2.43, 1.93], [8.43, 2.43, 22.93], [8.43, 4.86, 0.0], [10.53, 6.08, 1.93], [10.53, 6.08, 22.93], [0.0, 0.0, 1.22], [0.0, 0.0, 23.64], [2.11, 3.65, 1.22], [2.11, 3.65, 23.64], [4.21, 0.0, 1.22], [4.21, 0.0, 23.64], [6.32, 3.65, 1.22], [6.32, 3.65, 23.64], [0.0, 0.0, 3.7], [2.1, 1.21, 5.4], [4.21, 2.43, 7.12], [0.0, -0.0, 8.86], [2.06, 1.18, 10.65], [4.21, 2.43, 12.46], [2.07, 1.19, 14.22], [-0.0, -0.0, 15.92], [4.21, 2.43, 17.75], [2.1, 1.21, 19.47], [-0.0, -0.0, 21.16], [2.11, 3.65, 3.69], [4.21, 4.87, 5.39], [6.32, 6.08, 7.11], [2.12, 3.64, 8.79], [4.21, 4.92, 10.65], [6.42, 6.02, 12.44], [4.21, 4.91, 14.22], [2.12, 3.64, 16.08], [6.31, 6.08, 17.74], [4.21, 4.86, 19.47], [2.1, 3.65, 21.17], [4.21, 0.0, 3.69], [6.32, 1.21, 5.4], [8.43, 2.43, 7.12], [4.21, 0.01, 8.79], [6.37, 1.18, 10.65], [8.43, 2.55, 12.44], [6.36, 1.19, 14.22], [4.21, 0.01, 16.08], [8.42, 2.42, 17.74], [6.32, 1.21, 19.47], [4.21, -0.0, 21.17], [6.32, 3.65, 3.69], [8.43, 4.86, 5.38], [10.53, 6.08, 7.12], [6.31, 3.64, 8.79], [8.43, 4.86, 10.48], [10.42, 6.02, 12.44], [8.42, 4.86, 14.38], [6.31, 3.64, 16.08], [10.54, 6.08, 17.74], [8.42, 4.86, 19.48], [6.32, 3.65, 21.17], [2.1, 1.22, 2.73], [4.21, 2.43, 4.51], [0.0, -0.0, 6.3], [2.1, 1.21, 8.04], [4.21, 2.43, 9.81], [4.21, 2.43, 15.1], [2.09, 1.2, 16.84], [-0.0, -0.0, 18.56], [4.21, 2.43, 20.36], [2.1, 1.22, 22.14], [4.21, 4.86, 2.73], [6.32, 6.08, 4.5], [2.11, 3.64, 6.25], [4.21, 4.87, 8.04], [6.28, 6.1, 9.78], [2.11, 3.64, 11.21], [2.11, 3.64, 13.65], [6.29, 6.09, 15.09], [4.21, 4.88, 16.84], [2.11, 3.64, 18.62], [6.32, 6.08, 20.36], [4.21, 4.86, 22.14], [6.32, 1.22, 2.73], [8.43, 2.43, 4.5], [4.21, 0.0, 6.25], [6.33, 1.21, 8.04], [8.43, 2.39, 9.78], [4.21, 0.0, 11.21], [4.21, 0.0, 13.65], [8.42, 2.4, 15.09], [6.33, 1.2, 16.84], [4.21, 0.0, 18.62], [8.42, 2.43, 20.36], [6.32, 1.22, 22.14], [8.42, 4.86, 2.72], [10.53, 6.08, 4.5], [6.31, 3.64, 6.25], [8.43, 4.86, 7.98], [10.57, 6.1, 9.78], [6.32, 3.64, 11.21], [6.31, 3.64, 13.65], [10.56, 6.09, 15.09], [8.42, 4.86, 16.89], [6.31, 3.64, 18.62], [10.53, 6.08, 20.36], [8.43, 4.86, 22.14], [-0.0, -0.01, 12.9]], "top_of_the_easiest_route_A": [[2.11, 1.22, 0.0], [4.21, 2.43, 1.93], [4.21, 2.43, 22.93], [4.21, 4.86, 0.0], [6.32, 6.08, 1.93], [6.32, 6.08, 22.93], [6.32, 1.22, 0.0], [8.43, 2.43, 1.93], [8.43, 2.43, 22.93], [8.43, 4.86, 0.0], [10.53, 6.08, 1.93], [10.53, 6.08, 22.93], [0.0, 0.0, 1.22], [0.0, 0.0, 23.64], [2.11, 3.65, 1.22], [2.11, 3.65, 23.64], [4.21, 0.0, 1.22], [4.21, 0.0, 23.64], [6.32, 3.65, 1.22], [6.32, 3.65, 23.64], [-0.02, 0.01, 3.67], [2.06, 1.24, 5.34], [4.16, 2.46, 7.05], [-0.13, 0.07, 8.69], [1.92, 1.11, 10.39], [4.54, 2.24, 12.83], [2.21, 1.19, 14.34], [0.1, -0.06, 16.12], [4.27, 2.4, 17.82], [2.15, 1.19, 19.51], [0.02, -0.02, 21.19], [2.08, 3.66, 3.68], [4.17, 4.89, 5.34], [6.25, 6.12, 7.06], [2.05, 3.68, 8.8], [4.21, 5.08, 10.39], [6.36, 6.06, 12.46], [4.28, 4.78, 14.34], [2.17, 3.61, 16.05], [6.38, 6.04, 17.8], [4.25, 4.84, 19.51], [2.13, 3.63, 21.19], [4.19, 0.02, 3.67], [6.28, 1.24, 5.34], [8.36, 2.48, 7.06], [4.14, 0.03, 8.74], [6.14, 1.32, 10.47], [8.34, 2.37, 12.46], [6.45, 1.14, 14.47], [4.28, -0.06, 16.13], [8.49, 2.39, 17.79], [6.36, 1.19, 19.51], [4.24, -0.02, 21.19], [6.29, 3.66, 3.67], [8.38, 4.89, 5.36], [10.46, 6.11, 7.06], [6.26, 3.69, 8.74], [8.42, 4.86, 10.58], [10.55, 6.18, 12.46], [8.52, 4.8, 14.37], [6.4, 3.61, 16.13], [10.6, 6.04, 17.79], [8.47, 4.84, 19.51], [6.34, 3.63, 21.19], [2.1, 1.22, 2.71], [4.18, 2.45, 4.5], [-0.06, 0.03, 6.21], [2.05, 1.26, 7.93], [-0.23, 0.14, 11.19], [0.1, -0.06, 13.63], [4.28, 2.39, 15.28], [2.17, 1.18, 16.9], [0.06, -0.04, 18.65], [4.24, 2.41, 20.4], [2.12, 1.21, 22.15], [4.2, 4.87, 2.71], [6.29, 6.1, 4.48], [2.06, 3.68, 6.25], [4.15, 4.88, 7.93], [6.36, 6.05, 9.68], [2.1, 3.65, 13.24], [6.38, 6.04, 15.13], [4.28, 4.82, 16.9], [2.16, 3.62, 18.62], [6.35, 6.06, 20.38], [4.22, 4.86, 22.15], [6.31, 1.22, 2.72], [8.39, 2.46, 4.48], [4.16, 0.03, 6.22], [6.22, 1.27, 7.95], [8.34, 2.5, 9.73], [4.11, 0.06, 11.21], [4.3, -0.12, 13.68], [8.53, 2.37, 15.13], [6.4, 1.16, 16.94], [4.26, -0.04, 18.66], [8.46, 2.41, 20.39], [6.33, 1.21, 22.16], [8.41, 4.87, 2.72], [10.49, 6.1, 4.48], [6.27, 3.68, 6.22], [8.37, 4.89, 8.01], [10.43, 6.12, 9.73], [6.21, 3.7, 11.21], [6.47, 3.62, 13.68], [10.63, 6.01, 15.13], [8.5, 4.82, 16.91], [6.37, 3.62, 18.66], [10.56, 6.06, 20.39], [8.44, 4.86, 22.16], [3.33, 2.94, 10.97]]}, "notes_on_the_results": {"doubts": ["For Mo in place of Al, with one Al vacancy, in the perfect crystal: the final single point at its lowest form is magnetic, which lowers it by 0.17 eV in r²SCAN and 0.06 eV in RPBE, and it wasn't relaxed in that state.", "For Mo in place of Al, with one Al vacancy, in the perfect crystal: the final single point at its highest point in any direction is magnetic, which lowers it by 0.18 eV in r²SCAN and 0.07 eV in RPBE, and it wasn't relaxed in that state."]}, "run_times": ["search for forms and paths on the learned potential PET-MAD (111 atoms): 645 s on 16 vCPUs (AMD EPYC).", "force constants on the learned potential PET-MAD, from which DFT's optimiser starts, 4 runs (111 atoms): 23 to 77 s each on 8 vCPUs (Intel Xeon).", "r²SCAN relaxations of forms, paths and saddles in the DFT code, 4 runs (111 atoms): 12 to 54 s each on one H100.", "search for forms and paths on the learned potential PET-MAD, 7 runs (111 to 127 atoms): 2 to 166 s each on 8 vCPUs (AMD EPYC, Intel Xeon).", "r²SCAN single point, with a search for lower electronic states, in the DFT code, in which at least one calculation stopped for want of memory, 2 runs (111 atoms): 996 to 1,175 s each on 8 vCPUs (AMD EPYC 9755).", "r²SCAN single point, with a search for lower electronic states, in the DFT code, 6 runs (111 to 127 atoms): 34 to 66 s each on one H100.", "r²SCAN single point, with a search for lower electronic states, in the DFT code, 3 runs (111 to 112 atoms): 736 to 1,479 s each on 8 vCPUs (AMD EPYC 9755, Intel Xeon).", "PBEsol stresses of the perfect crystal, for its lattice, in the DFT code (2 atoms): 10 s on 16 vCPUs (AMD EPYC).", "PBEsol single point, with a search for lower electronic states, in the DFT code, 3 runs (111 to 112 atoms): 338 to 410 s each on 8 vCPUs (AMD EPYC 9755, Intel Xeon).", "RPBE stresses of the perfect crystal, for its lattice, in the DFT code (2 atoms): 8 s on 16 vCPUs (AMD EPYC).", "RPBE single point, with a search for lower electronic states, in the DFT code, 3 runs (111 to 112 atoms): 334 to 504 s each on 8 vCPUs (AMD EPYC, AMD EPYC 9755).", "r²SCAN relaxations of forms, paths and saddles in the DFT code, 4 runs (127 atoms): 193 to 660 s each on 8 vCPUs (AMD EPYC 9755).", "PBEsol single point, with a search for lower electronic states, in the DFT code, 3 runs (127 atoms): 20 to 29 s each on one H100.", "RPBE single point, with a search for lower electronic states, in the DFT code, 3 runs (127 atoms): 21 to 32 s each on one H100.", "r²SCAN single point, with a search for lower electronic states, in the DFT code (128 atoms): 207 s on 16 vCPUs (AMD EPYC).", "PBEsol single point, with a search for lower electronic states, in the DFT code (128 atoms): 87 s on 16 vCPUs (AMD EPYC).", "RPBE single point, with a search for lower electronic states, in the DFT code (128 atoms): 80 s on 16 vCPUs (AMD EPYC)."]}